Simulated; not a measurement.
{"formula": "KH", "space_group": "Fm-3m", "property": "surface energy and band edges", "of": {"face": "(2 1 0)", "termination": "KH, with KH at 1.27 Å beneath it as cut"}, "method": {"name": "r²SCAN on a slab, with HSE06 for the band edges that are marked so", "program": "dft", "known_error": "In our tests on ten faces, ionisation energies were on average 0.4 eV off in HSE06 and 0.8 in r²SCAN, and up to 1.1 and 1.7 too low (MgO), and seven faces' affinities 0.3 and 0.4 eV off on average, and up to 0.9 and 1.2; the surface energy is untested."}, "notes": ["The band edges are the crystal's own, and leave out the face's states in the gap.", "The cut breaks 16.8 K–H (2.83 Å) bonds per nm², for the two new faces together.", "The slab is bare and stoichiometric. A learned potential (PET-OMat) chose its cut and starting positions, from which r²SCAN relaxed it, with its middle held. A reconstruction may have been missed.", "The remaining notes are on the crystal's structure and ground state.", "The gap in r²SCAN is typically 20 to 30% too narrow, by our tests."], "caution": "The crystal's structure or ground state is in some doubt; see the notes after the results.", "values": {"surface_energy_J_per_m2": 0.27, "ionisation_energy_eV": 4.1, "electron_affinity_eV": 0.22, "ionisation_energy_hse06_eV": 4.57, "electron_affinity_hse06_eV": 0.07, "filled_surface_states_above_valence_top_eV": 0.16, "tensile_surface_stress_averaged_over_directions_N_per_m": 0.1, "outer_atoms_move_out_from_slab_middle_A": {"K": -0.04, "H": -0.07}}, "structure": {"cell": {"a": 5.658}, "sites": [["K", "4a", 0, 0, 0], ["H", "4b", 0.5, 0.5, 0.5]], "relaxed_in": "r²SCAN", "starting_structure": "a measured one from the Crystallography Open Database", "slab": {"atoms": 32, "thickness_A": 20.2, "surface_cell": {"a": 5.66, "b": 6.93, "gamma": 114.1}}}, "ground_state": {"method": "r²SCAN", "program": "dft", "energy_above_hull_meV_per_atom": 0, "magnetic_order": "none"}, "notes_on_the_results": {"notes": ["Another cut of this face gives 0.27 J/m².", "The remaining notes are on the crystal's structure and ground state.", "Learned potentials relaxed some other structures of this formula and put them higher, and DFT didn't calculate them, so one may still be lower."]}, "run_times": {"this_property": ["The learned potential PET-OMat, first guess at the structure, which DFT may not use (2 atoms): 8 s on 4 vCPUs (AMD EPYC).", "The learned potential PET-OMat, screening and relaxations of candidate slabs, 3 runs (at most 128 atoms): from 22 s (1 face) to 40 s (7 faces) on 16 vCPUs (AMD EPYC), summing to 93 s.", "r²SCAN relaxation in a fixed cell, 5 runs (cell with vacuum): from 10 s (16 atoms, 16 k-points, 2 steps) to 30 s (24 atoms, 9 k-points, 4 steps) on 4 vCPUs, summing to 98 s.", "r²SCAN relaxation in a fixed cell, 5 runs (cell with vacuum): from 8 s (22 atoms, 12 k-points, 2 steps) to 27 s (64 atoms, 6 k-points, 3 steps) on 16 vCPUs (AMD EPYC), summing to 80 s.", "r²SCAN single point, 16 runs: from 2 s (4 atoms, 144 k-points) to 26 s (32 atoms, 12 k-points, cell with vacuum) on 4 vCPUs, summing to 2.9 min.", "r²SCAN single point, 4 runs (cell with vacuum): from 10 s (32 atoms, 16 k-points) to 25 s (64 atoms, 8 k-points) on 16 vCPUs (AMD EPYC), summing to 69 s.", "r²SCAN single point with band energies, 5 runs (cell with vacuum): from 9 s (16 atoms, 25 k-points, bands at 23 k-points) to 54 s (64 atoms, 8 k-points, bands at 18 k-points) on 16 vCPUs (AMD EPYC), summing to 2.1 min.", "r²SCAN single point with band energies (2 atoms, 5×5×5 k-mesh, bands at 1 k-point): 4 s on 4 vCPUs (AMD EPYC).", "HSE06 single point with band energies (2 atoms, 5×5×5 k-mesh, bands at 1 k-point): 4 s on 16 vCPUs (AMD EPYC).", "HSE06 single point, 5 runs (cell with vacuum): from 7 s (12 atoms, 9 k-points) to 36 s (48 atoms, 3 k-points) on 16 vCPUs (AMD EPYC), summing to 1.8 min.", "Together these used 2.4 vCPU-hours.", "These runs were for 5 cuts of its faces together."]}}